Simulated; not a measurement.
{"formula": "KCuPO4", "space_group": "Pbca", "property": "effective masses", "method": {"name": "r²SCAN without spin–orbit coupling or phonons, as the bare bands' conductivity masses, averaged over each edge's carriers at 300 K", "program": "The DFT code and BoltzTraP2 26.3.1"}, "notes": ["A carrier's mass is the harmonic mean over directions.", "The distance to the next band is the least at one k-point, among the states within 0.1 eV of the edge.", "The moments are held in their order, which a real crystal may have lost at 300 K. Another order, even of nearly the same energy, can halve or double a heavy mass.", "Values are capped at 50 mₑ. A heavier mass is only rough, and the interpolation's noise can make it far too light.", "Coordinates of k are in the reciprocal axes of the conventional cell.", "The remaining notes are on the crystal's structure and ground state.", "r²SCAN can choose the wrong magnetic order, or give one to a crystal that really has none."], "caution": "Some of these results are doubtful; see the notes after them.", "values": {"electron_mass_mₑ": 8.6, "electron_masses_by_direction_mₑ": {"along a": 3.6, "along b": 14, "along c": "over 50"}, "electron_density_of_states_mass_mₑ": 8.6, "effective_density_of_conduction_states_at_300_K_per_cm3": 6.3e+20, "conduction_bottom_at": "zone-boundary point k = (0.5, 0, 0)", "distance_to_the_next_conduction_band_of_its_spin_eV": 0.0, "hole_mass_mₑ": 16, "hole_masses_by_direction_mₑ": {"along a": 10, "along b": 10, "along c": "over 50"}, "hole_density_of_states_mass_mₑ": 17, "effective_density_of_valence_states_at_300_K_per_cm3": 1.7e+21, "valence_top_at": "zone-boundary point k = (0.5, 0, 0)", "distance_to_the_next_valence_band_of_its_spin_eV": 0.0}, "structure": {"cell": {"a": 6.854, "b": 6.679, "c": 17.936}, "sites": [["K", "8c", 0.034, 0.0084, 0.1743], ["Cu", "8c", 0.2163, 0.7297, 0.5034], ["P", "8c", 0.0232, 0.5141, 0.8954], ["O", "8c", 0.0264, 0.1897, 0.5474], ["O", "8c", 0.0247, 0.5891, 0.8166], ["O", "8c", 0.1349, 0.6495, 0.095], ["O", "8c", 0.2273, 0.0607, 0.42]], "relaxed_in": "r²SCAN", "starting_structure": "a measured one from the Crystallography Open Database"}, "ground_state": {"method": "r²SCAN", "program": "dft", "energy_above_hull_meV_per_atom": 0, "magnetic_order": "antiferromagnetic"}, "notes_on_the_results": {"notes": ["Electrons, whose edge lies at the zone-boundary point k = (0.5, 0, 0): 3.62 mₑ along a, 13.7 along b and 21000 along c, with a harmonic mean of 8.58. Their density-of-states mass, with all bands and valleys, is 8.60 mₑ. Two bands of one spin meet at the edge, to within 5 meV.", "Holes, whose edge lies at the zone-boundary point k = (0.5, 0, 0): 10.5 mₑ along a, 10.5 along b and 2000 along c, with a harmonic mean of 15.7. Their density-of-states mass, with all bands and valleys, is 16.6 mₑ. At the edge's own wavevector, the next band of its spin lies 0.01 eV lower. Among the states within 0.1 eV of the edge, that vertical distance falls to zero.", "HSE06 puts the conduction bottom at zone-boundary point k = (0.5, 0, 0.5), so the electrons' masses may differ from these.", "HSE06 puts the valence top at zone-boundary point k = (0.5, 0, 0.5), so the holes' masses may differ from these.", "The gap of these bands, 1.70 eV, is well under HSE06's, 3.99, but HSE06 can overstate the gaps of such compounds, so either may be the nearer.", "The remaining notes are on the crystal's structure and ground state.", "Without a U, the gap in r²SCAN of a compound with moments on an open d shell can be several times too narrow."], "on_the_method": {"known_error": "We have no test on magnets or on bands as narrow as its electrons' and holes', whose masses depend strongly on the functional, and whose real carriers often hop as small polarons."}}, "run_times": {"this_property": ["r²SCAN single point with band energies, 8 runs (56 atoms, 60 k-points, spin-polarised): from 71 s (bands at 22 k-points) to 12 min (bands at 160 k-points) on 16 vCPUs, summing to 51 min.", "BoltzTraP2, band interpolation and Boltzmann transport (56 atoms, 20 bands, 93 irreducible k-points): 4 s on 4 vCPUs (AMD EPYC).", "Together these used 14 vCPU-hours."]}}